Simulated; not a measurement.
{"material": "Dy on ZnO(10-10)", "family": "contacts to zinc oxide and gallium oxide", "design": {"semiconductor": "ZnO", "face": "(10-10)", "contact": "Dy"}, "method": "Our DFT code. The contact is strained by up to 7% to fit the semiconductor's face, in up to eight orientations. For each, the learned potential PET-MAD searches where the two crystals end and how their outer atoms lie. Cells are ranked by its interface energy plus its energy for straining 1 nm of the contact. The lowest four, of those within 0.4 J/m² of the lowest, are relaxed in r²SCAN with PAW at 480 eV. Each alternates semiconductor and contact, with no vacuum and two interfaces, which are searched separately. Unless the face is polar, its barrier is the mean of the two. The electrostatic potential in the semiconductor's middle places the bulk's HSE06 band edges against r²SCAN's Fermi level, and the result is the mean over the cells. A cell's k-mesh is shifted to leave out the zone's centre and its other high-symmetry points, so that r²SCAN's narrow gap holds the Fermi level back less. VASP supplied the edges' small steps from the k-mesh to the true extrema, and the valence edge's rise by spin–orbit coupling.", "check_against_measurements": {"summary": "This method failed its comparison with measurements on such contacts. Against published electron barriers of 28 contacts on ZnO and β-Ga₂O₃, it was 0.57 eV off (root mean square), and 0.28 eV too low on average. The difference between two contacts was 0.75 eV off, which is worse than the 0.25 eV of predicting none, as it makes barriers vary with the metal far more than measured ones do. Compounds and interface energies are unchecked. That comparison came before the search was made to favour stoichiometric faces, and a rerun of most of its cases was still worse than predicting none. The calculated gaps of ZnO and β-Ga₂O₃ are only 2.50 and 4.19 eV, against a measured 3.35 (as quoted in Allen's thesis, University of Canterbury, 2008) and 4.88 (as quoted by Mock et al., Physical Review B 96, 245205, 2017), so hole barriers are probably too low. So these values are this method's, and aren't known to be a real contact's.", "properties": {}}, "known_limit": "Where our DFT code holds a lanthanide's 4f shell in the core, it uses pslibrary's PAW files with an added f projector. That projector was set by agreement with VASP, so a repeat in VASP isn't wholly independent.", "no_result": "1 of its 1 cells gave no result, as their electrons didn't reach self-consistency, their distances or energies were impossible, or their runs were lost.", "run_times": ["structure search with the learned potential PET-MAD (87 atoms): 300 s on 16 vCPUs (Intel Xeon).", "r²SCAN relaxation in our DFT code (87 atoms): 215 s on 16 vCPUs (Intel Xeon).", "r²SCAN single point in our DFT code (87 atoms): 1,113 s on 16 vCPUs (Intel Xeon)."]}